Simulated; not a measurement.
{"property": "XPS core-level shifts at a defect", "host": "4H-SiC", "formula": "SiC", "space_group": "P6_3mc", "defect": "S on a site of C next to an interstitial H", "symbol": "S_C–H_i(+1)", "charge": 1, "series": ["Core-level shifts of S in 4H-SiC", "Core-level shifts of the host's atoms around a guest on a site of C next to an interstitial H in 4H-SiC"], "method": "Every value is calculated by DFT, and not measured, in the plane-wave PAW program VASP 6.6.1. The cell has 160 sites, on a lattice from r²SCAN in our DFT code, with one mean-value k-point, a cutoff of 410 eV and the PAW files C, H, S_GW and Si_GW. The start is the lowest state of this charge in an earlier search of many sites, shapes and spins, in r²SCAN and HSE06. Its relaxation is in the meta-GGA r²SCAN, as a closed shell. That state's bonds, charges and core levels are used to choose at most three atoms, within 5.5 Å of the defect. On that structure, r²SCAN, the screened hybrid HSE06 and the GGA PBEsol give each one's binding energy as the difference of two total energies (ΔSCF), without and with a whole core hole. Its electron leaves the cell, the valence electrons relax, and the atoms and the other core electrons are held. The hole has no spin, and there is no spin–orbit coupling. Such an energy holds a constant of the PAW file, so only its shift is given, from a reference in the same supercell. Our own code aligns each cell with the perfect one by its far atoms' core levels, and takes out the potential of a charged defect's images, as Kumagai and Oba's point charges (Phys. Rev. B 89, 195205) in the crystal's calculated static permittivity. Bader charges are from critic2, with the smooth valence density summed in the whole density's basins, so they can differ from all-electron ones. The warm-ups start from neutral atoms' density, which in a charged cell draws a harmless warning from VASP's mixer (BRMIX).", "definitions": "A positive shift is to a higher binding energy. It's that between two peaks of one sample, with one Fermi level, in the limit of few defects. A defect that moves the Fermi level also moves all the peaks together, which isn't counted. A charged defect's own potential is counted, with no screening by free carriers or by a nearby defect of the other sign. The initial-state part is from the Kohn–Sham core level in the ground state, and the screening part is the rest, which is negative where the electrons screen the hole better than at the reference. The final state is the one that an SCF with a closed shell reached, and there are no satellites, widths or intensities. Few atoms lie beside a dilute defect, so a shift doesn't show that its peak could be seen. A small v is a vacancy.", "lab_check": "This method missed its lab check, whose mark was a mean miss of 25%. On 36 shifts of a host's atom with one or two known bonds changed, r²SCAN's mean miss was 0.63 eV, or 56% of the measured shifts' mean size (59% in HSE06 and 52% in PBEsol). Of the 34 that were measured at 0.3 eV or more, it gave 33 the right sign and 1 almost no shift, but it gave the smaller shift of Si–H in silicon the wrong sign. All are lines of O, C, Si, Ge or As, so no metal's line was checked, and none was measured at a lone defect in a bulk crystal. They are of the same bond at a surface, at an interface or in a film, where its strain, screening and charge differ. Our shift was too large in 13 of the 14 where our defect was charged (mostly O–H), and too small in 15 of the 22 where it was neutral. On 6 shifts between two forms of a guest, mostly in heavily doped or implanted samples, r²SCAN's mean miss was 2.55 eV (89%), with every sign right. Most of that miss is from two shifts in SiO₂ between forms of opposite charge, which it made about 2.5 times too large.", "known_error": "In our tests in r²SCAN, a cell about twice as large moved 35 shifts at 16 charged defects by a mean 0.02 eV (1.5% of their mean size) and at most 0.08, and 12 shifts at 6 neutral ones by a mean 0.04 eV (6%) and at most 0.15, at a deep defect in silicon. A cutoff of 600 eV with harder PAW files for the light elements moved 20 shifts by a mean 0.01 eV (0.7%). Like atoms' core levels in the perfect cells differ by up to 0.04 eV, and mostly by under 0.01, so a shift of under 0.1 eV means little. Searching 61 defects again, with three times the random moves, found a lower state at 7 of their 183 stable charges (4%).", "notes": ["H has no core level.", "In our tests on a few gas molecules, the frozen core of this PAW file for S made S 2p shifts about 6% larger than all-electron ΔSCF's in PySCF.", "In our tests on a few gas molecules, the frozen core of this PAW file for Si made Si 2p shifts about 10% larger than all-electron ΔSCF's in PySCF with bonds to F or Cl, and about 20% with bonds to O."], "lines": [{"line": "S 2p", "atom": "S2", "which": "the defect's own S", "neighbours_in_r²SCAN": "4 Si at 2.17 to 2.34 Å", "Bader_charge_in_r²SCAN_e": -1.57, "against": "the line of S_C(+2) in the same crystal", "shift_eV": {"r²SCAN": -0.82, "HSE06": -0.83, "PBEsol": -0.78}, "agreement_between_methods": "The three methods agree on the sign. They span 0.05 eV, or 6% of their mean size.", "parts_in_r²SCAN_eV": {"initial_state": -0.81, "screening": -0.01}, "alignment_and_images_included_in_r²SCAN_eV": -0.35, "reference_sites_in_r²SCAN": [{"neighbours": "4 Si at 2.18 to 2.19 Å", "Bader_charge_e": -1.59}]}, {"line": "Si 2p", "atom": "Si3", "which": "the Si whose bonds the defect changes most, or one of several such, which is on or near a site of its own, 1.5 Å from the nearest part of the defect", "neighbours_in_r²SCAN": "1 H at 1.50 Å, 3 C at 1.86 Å and 1 S at 2.34 Å", "Bader_charge_in_r²SCAN_e": 2.73, "against": "the line of Si on the same kind of site in the perfect crystal", "shift_eV": {"r²SCAN": 0.12, "HSE06": 0.13, "PBEsol": 0.09}, "shift_from_the_mean_line_of_all_its_sites_eV": {"r²SCAN": 0.14, "HSE06": 0.14, "PBEsol": 0.12}, "agreement_between_methods": "The three methods don't settle the sign, as at least one is within 0.1 eV of zero. They span 0.04 eV, or 35% of their mean size.", "parts_in_r²SCAN_eV": {"initial_state": 0.19, "screening": -0.07}, "alignment_and_images_included_in_r²SCAN_eV": 0.41, "reference_sites_in_r²SCAN": [{"share": 0.5, "neighbours": "4 C at 1.88 to 1.89 Å", "Bader_charge_e": 2.74, "shift_from_the_mean_eV": -0.02}, {"is_this_atom's": true, "share": 0.5, "neighbours": "4 C at 1.89 to 1.90 Å", "Bader_charge_e": 2.73, "shift_from_the_mean_eV": 0.02}]}, {"line": "C 1s", "atom": "C20", "which": "of the C at and around the defect, the one with the largest initial-state shift, which is on or near a site of its own, 3.1 Å from the nearest part of the defect", "neighbours_in_r²SCAN": "4 Si at 1.85 to 1.90 Å", "Bader_charge_in_r²SCAN_e": -2.72, "against": "the line of C on the same kind of site in the perfect crystal", "shift_eV": {"r²SCAN": 0.57, "HSE06": 0.57, "PBEsol": 0.55}, "shift_from_the_mean_line_of_all_its_sites_eV": {"r²SCAN": 0.54, "HSE06": 0.55, "PBEsol": 0.52}, "agreement_between_methods": "The three methods agree on the sign. They span 0.02 eV, or 4% of their mean size.", "parts_in_r²SCAN_eV": {"initial_state": 0.58, "screening": -0.01}, "alignment_and_images_included_in_r²SCAN_eV": 0.38, "reference_sites_in_r²SCAN": [{"is_this_atom's": true, "share": 0.5, "neighbours": "4 Si at 1.88 to 1.90 Å", "Bader_charge_e": -2.73, "shift_from_the_mean_eV": -0.03}, {"share": 0.5, "neighbours": "4 Si at 1.89 Å", "Bader_charge_e": -2.73, "shift_from_the_mean_eV": 0.03}]}], "structure_in_r²SCAN": {"shape": "One H lies between the sites, with 1 Si at 1.50 Å. One S lies on a 4-fold site of C, with 4 Si at 2.17 to 2.34 Å. Those two atoms are 3.84 Å apart. The site of C that holds S is of kind 2 of 2, which has 4 Si at 1.89 Å in the perfect crystal.", "largest_force_eV_per_Å": 0.02, "triplet_above_the_closed_shell_at_this_structure_and_k_point_eV": 3.01, "nearest_and_most_shifted_atoms": {"columns": "atom, x, y and z (Å from the defect's middle), Bader charge (e), and initial-state shift (eV; C 1s, S 2p and Si 2p) from its own site in the perfect crystal, or for one of the defect's own atoms from its reference", "rows": ["H1 -0.001 1.797 0.673 -0.75 –", "S2 0.002 -1.796 -0.673 -1.57 -0.81", "Si3 0.000 0.404 0.128 +2.73 +0.19", "Si4 -1.516 2.597 -0.022 +2.74 +0.25", "Si5 1.522 2.606 -0.023 +2.73 +0.25", "C6 -1.561 2.604 1.886 -2.70 +0.23", "C7 1.560 2.607 1.883 -2.70 +0.23", "Si8 1.747 -2.858 0.050 +2.71 +0.94", "Si9 -1.746 -2.860 0.049 +2.71 +0.96", "Si10 0.002 -1.853 -2.851 +2.73 +0.98", "C11 -0.001 3.525 -0.694 -2.71 +0.04", "C12 0.001 -0.081 1.923 -2.70 +0.38", "C13 1.606 0.827 -0.701 -2.72 +0.18", "C14 -1.604 0.822 -0.706 -2.72 +0.17", "Si15 0.000 3.486 2.494 +2.73 +0.22", "Si16 -1.553 0.824 2.521 +2.73 +0.30", "C17 -3.113 -1.858 -0.668 -2.73 +0.55", "C18 0.004 -3.654 -3.204 -2.73 +0.55", "C19 1.558 -2.752 1.886 -2.73 +0.56", "C20 -1.556 -2.756 1.885 -2.72 +0.58", "C21 -1.551 -4.546 -0.667 -2.73 +0.57"]}, "references": {"S_C(+2)": "One S lies on a 4-fold site of C, with 4 Si at 2.18 to 2.19 Å. The site of C that holds S is of kind 1 of 2, which has 4 Si at 1.88 to 1.90 Å in the perfect crystal."}, "primitive_cell_Å": ["3.0779 0.0000 0.0000", "-1.5390 2.6655 0.0000", "0.0000 0.0000 10.0772"], "supercell_matrix": [[0, 4, 0], [2, -1, -1], [-5, -2, 0]], "nearest_image_Å": 12.3}, "run_times": ["r²SCAN relaxation in VASP, with core levels and a triplet's single point, 2 runs (160 to 161 atoms): 292 to 460 s each on 16 vCPUs (AMD EPYC, Intel Xeon).", "r²SCAN relaxation of the perfect cell in VASP, with core levels and Bader charges (160 atoms): 369 s on 16 vCPUs (AMD EPYC).", "r²SCAN single point in VASP, and its Bader charges in critic2, 3 runs (160 to 161 atoms): 178 to 278 s each on 16 vCPUs (AMD EPYC, Intel Xeon).", "r²SCAN single points without a core hole and with each, in VASP, from a semilocal warm-up, 4 runs (160 to 161 atoms): 341 to 752 s each on 16 vCPUs (AMD EPYC).", "HSE06 single point without a core hole, in VASP, from a semilocal warm-up, 3 runs (160 to 161 atoms): 569 to 710 s each on 16 vCPUs (AMD EPYC, Intel Xeon).", "HSE06 single point with a core hole, in VASP, from a semilocal warm-up, 8 runs (160 to 161 atoms): 376 to 755 s each on 16 vCPUs (AMD EPYC, Intel Xeon).", "PBEsol single points without a core hole and with each, in VASP, from a semilocal warm-up, 4 runs (160 to 161 atoms): 191 to 299 s each on 16 vCPUs (AMD EPYC).", "PBEsol single point without a core hole, in VASP, from a semilocal warm-up (160 atoms): 72 s on 16 vCPUs (AMD EPYC)."]}